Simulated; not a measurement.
{"formula": "SrPt2In2", "space_group": "I4/mmm", "property": "orbital make-up of the electronic states", "method": {"name": "r²SCAN, with Löwdin's projections of the states", "program": "our DFT code", "known_error": "In our tests on 61 crystals, our DFT code and VASP agreed within 0.05 eV on a centre and 1 point on a share nine times in ten, but another choice of orbitals often changes a share by 10 to 60% of itself, and typically moves a centre by 0.1 eV, or by 0.3 for an early metal's d and 0.7 for a metal's p."}, "notes": ["Our DFT code projects the states on free atoms' orbitals, made orthogonal by Löwdin's method, and our own script averages over energy, so counts and shares are approximate.", "A shell's centre is the mean energy of the middle 80% of its filled states, over all its element's atoms, and its marks are the means around their 10% and 90% points. Its count includes its share of the bonds, so a formally empty shell has one too.", "Energies are from the Fermi level, and states are counted down to −12 eV, or −17 for In 5s and In 5p. A shell may have gaps between its marks, so its centre is a mean and needn't be a level. Weight in a distant band can pull a mark far out, and the centre too.", "Densities of states are of both spins, and are converged to about 5%, except beside narrow peaks and in dips. Those at the Fermi level are averaged over about 0.1 eV, so beside a steep edge they take in its tail.", "The rest of the states lies in shells that aren't named, such as most elements' outer s, or in no orbital, as between the atoms. Most metals' empty p shells aren't projected on, so their neighbours' counts and shares take in part of that weight.", "The empty d shell of Sr is projected on for the shares, and not for the counts.", "The d shell of Sr is wide enough to take in part of the neighbours' states, so its weight at the Fermi level can be too high.", "These states are calculated without spin–orbit coupling, which would split In 5p and Pt 5d."], "caution": "The crystal's structure or ground state is in some doubt; see the notes after the results.", "values": {"filled_shells": {"Pt 5d": {"electrons_per_atom": 9.2, "centre_eV": -3.2, "lower_mark_eV": -4.5, "upper_mark_eV": -1.8}, "In 5s": {"electrons_per_atom": 1.2, "centre_eV": -5.91, "lower_mark_eV": -8.7, "upper_mark_eV": -1.2}, "In 5p": {"electrons_per_atom": 2.1, "centre_eV": -3.52, "lower_mark_eV": -7.2, "upper_mark_eV": -0.5}}, "states_at_the_fermi_level_per_eV_per_atom": 0.5, "mean_states_per_eV_per_atom_in_ranges_from_the_fermi_level": {"−1.5 to 0 eV": 0.43, "−0.3 to 0 eV": 0.47, "0 to 0.3 eV": 0.5, "0 to 1.5 eV": 0.46}, "shares_at_the_fermi_level_percent": {"In 5p": 39, "Pt 5d": 26, "Sr 4d": 16, "In 5s": 7, "the rest": 12}, "states_at_the_fermi_level_per_eV_per_atom_of_its_element": {"Sr 4d": 0.41, "Pt 5d": 0.32, "In 5s": 0.088, "In 5p": 0.48}}, "structure": {"cell": {"a": 4.455, "c": 11.656}, "sites": [["Sr", "2a", 0, 0, 0], ["Pt", "4e", 0, 0, 0.3874], ["In", "4d", 0, 0.5, 0.25]], "relaxed_in": "r²SCAN", "starting_structure": "a calculated one from the Alexandria database"}, "ground_state": {"method": "r²SCAN", "program": "our DFT code", "energy_above_hull_meV_per_atom": 11, "magnetic_order": "none"}, "notes_on_the_results": {"notes": ["Within 1.5 eV of the Fermi level the density of states, per eV and atom and averaged over about 0.1 eV, is highest (0.52) at −0.60 eV. Within 1.5 eV of the Fermi level it is lowest (0.31) at the lower end of that range.", "The remaining notes are on the crystal's structure and ground state.", "The crystal lies 11 meV per atom above another structure of this formula, one from Alexandria in space group P2_1/m."]}, "run_times": {"this_property": ["Our DFT code, r²SCAN single point with density of states, 2 runs (5 atoms, 9×9×9 k-mesh, 16×16×16 k-mesh for the density of states): 36 to 37 s each on 4 vCPUs (AMD EPYC).", "Of these, the runs added for the analysis of the shells (methods run: r²SCAN) used 2.5 vCPU-minutes.", "Of these, the runs added for the analysis of the Fermi level (methods run: r²SCAN) used 2.4 vCPU-minutes.", "A calculation may also rest on runs that weren't added for it."]}}